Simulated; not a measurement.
{"formula": "Mg2TeSe", "space_group": "Cm", "property": "point defect", "of": {"defect": "interstitial H"}, "method": {"name": "r²SCAN+rVV10 supercell at one k-point, searched from several starting structures in PBEsol, corrected for its size, and set against HSE06's band edges", "program": "VASP 6.6.1, with our DFT code for the band edges and the permittivity, and pydefect 0.10.1 for the correction", "known_error": "Hydrogen's levels were 0.07 eV from measured ones on average in eight semiconductors, though in wide gaps it came out deep where a shallow state is also seen; formation energies were 0.5 eV off for Schottky and Frenkel pairs, nearly all in halides, and a like calculation of neutral oxygen vacancies was 0.8 eV off."}, "notes": ["Charges from +1 to −1 were calculated, in a supercell of 48 atoms whose images lie 11.5 Å apart. There, at one mean-value k-point, away from Γ, VASP relaxed twelve defect structures with PBEsol, and then, with r²SCAN+rVV10, the best at each charge that the defect held. A relaxation stops, often at its first step in the second functional, once it is predicted to gain under 4 meV more in the first or 8 meV in the second, and that gain is counted. One that runs out of steps may have up to 50 meV left. The size correction (after Kumagai and Oba) uses a static permittivity of 7.0 to 7.1 by axis.", "H₂ is taken as no richer than at 1000 K and 1 bar, and all else is at 0 K.", "Only its likeliest places were calculated, so a lower one may have been missed. Only the nearest neighbours are listed, so longer bonds may be left out. HSE06 often makes so wide a gap too narrow, by a few tenths of an eV or, in the widest, by over 2 eV, so levels may lie further from one edge or both than is given, and one just inside the true gap may be missed. The edges' error also passes into the formation energies of charged states, and of those with a shallow or localised carrier.", "The remaining notes are on the crystal's structure and ground state.", "The gap in r²SCAN+rVV10 is typically 20 to 30% too narrow, by our tests.", "With spin–orbit coupling a gap in r²SCAN+rVV10 is usually too narrow, so it needn't be nearer the real one than the gap without."], "caution": "Some of these results are doubtful; see the notes after them.", "values": {"host_band_gap_eV": 3.01, "stable_charges": [1, -1], "transition_levels": [{"charges": "+1/-1", "above_valence_band_eV": 1.27, "below_conduction_band_eV": 1.74}], "formation_energy_with_fermi_level_at_valence_band_top_eV": {"+1": 0.68, "-1": 3.21}, "formation_energy_with_fermi_level_in_mid_gap_eV": 1.71, "growth_for_these_energies": {"favours_the_defect": "most", "chemical_potentials_from_elements_at_0_K_eV": {"H": -0.71}, "in_equilibrium_with": ["H₂ gas at 1000 K and 1 bar"]}}, "structure": {"cell": {"a": 14.476, "b": 4.377, "c": 7.567, "beta": 100.3}, "sites": [["Mg", "2a", 0, 0, 0], ["Mg", "2a", 0.2345, 0, 0.7426], ["Mg", "2a", 0.4795, 0, 0.4596], ["Mg", "2a", 0.7451, 0, 0.2121], ["Te", "2a", 0.4294, 0, 0.7971], ["Te", "2a", 0.6741, 0, 0.5307], ["Se", "2a", 0.1814, 0, 0.0488], ["Se", "2a", 0.9257, 0, 0.2862]], "relaxed_in": "r²SCAN+rVV10", "starting_structure": "a calculated one from the Alexandria database"}, "ground_state": {"method": "r²SCAN+rVV10", "program": "our DFT code", "energy_above_hull_meV_per_atom": 26, "magnetic_order": "none"}, "notes_on_the_results": {"notes": ["Aligned by the mean electrostatic potential, HSE06's valence-band top lies 0.29 eV below r²SCAN+rVV10's, and its conduction-band bottom level with r²SCAN+rVV10's, whose gap is 2.72 eV with the supercell's settings. These values leave out spin–orbit coupling, which narrows the ground state's gap by 0.10 eV. Unless it is said below, a deep level stays put while those edges move, so its depth changes by that edge's shift.", "The level (+1/−1) takes more than one electron at once (negative U), and there the charge 0 lies 0.25 eV higher with its hole self-trapped (and its self-interaction taken out).", "At a charge of +1, it has 1 Te at 1.76 Å and 1 Mg at 2.10 Å. At a charge of −1, it has 3 Mg at 2.06 Å.", "The following capture's numbers are only for information, and aren't settled, since one of its two states is never stable. At a charge of 0 the defect can capture an electron from the conduction-band bottom, which frees 1.99 eV. The atoms then move, by 6.1 amu^½ Å in mass-weighted distance, and give 1.33 eV to phonons, so the emission peaks at 0.66 eV. Of that relaxation, 0.15 eV is the correction for the cell's size, mostly for the ions' polarisation beyond it. The motion and its forces are only those within the cell. By the forces that set off that motion, the phonons' mean energy is 63 meV, and so the Huang–Rhys factor is 21. That makes the band 0.68 eV wide at half its height in the cold, and 0.74 eV at 300 K. The two states' parabolas cross 0.08 eV up, which is the classical barrier to capture without light. Any error in HSE06's gap passes into these energies. This capture is at the level (0/−1), 1.02 eV above the valence-band top and 1.99 eV below the conduction-band bottom. That isn't among the levels above, since the state at a charge of 0 misses being stable by 0.25 eV where it comes nearest. In that state the hole traps itself. 40% of its orbital is on one Te, with 32% on one H nearby. The Te's 4 bonds to Mg, of 2.74 to 2.78 Å, lengthen by 0.05 Å. Of the atoms that hold it, one H and one Te close from 3.24 to 2.46 Å.", "With the Fermi level at the valence-band top, the formation energy is 2.19 eV at a charge of 0. By these runs that charge is never stable.", "Another form of this crystal is 3 meV per atom lower, so this one may be unstable to a distortion that this supercell can't hold."]}, "run_times": {"this_property": ["Our DFT code, r²SCAN single point, 2 runs (8 atoms): 9 s (48 k-points) and 21 s (160 k-points) on 4 vCPUs (AMD EPYC).", "Our DFT code, r²SCAN single point with band energies, 3 runs (8 atoms, 48 k-points): from 12 s (bands at 16 k-points) to 26 s (bands at 97 k-points) on 4 vCPUs (AMD EPYC), summing to 50 s.", "Our DFT code, HSE06 single point with band energies (8 atoms, 48 k-points, bands at 1 k-point): 46 s on 16 vCPUs (AMD EPYC).", "Our DFT code, r²SCAN single point with band energies (8 atoms, 80 k-points, bands at 4 k-points): 24 s on 4 vCPUs (Intel Xeon).", "Our DFT code, r²SCAN DFPT Γ-point phonons, permittivity and Born charges with their ground state (8 atoms, 72 k-points, further k-points of its own for the field's response): 55 s on 16 vCPUs (Intel Xeon).", "pydefect, finite-size charge corrections, 20 runs: 1 to 3 s each on 4 vCPUs (AMD EPYC), summing to 38 s.", "Its runs, timed or not, include those on the perfect crystal, and any on an element, but not those behind its hull of competing phases."]}}